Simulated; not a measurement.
{"formula": "Ba2UNpO6", "space_group": "P-1", "property": "effective masses", "method": {"name": "r²SCAN+U without spin–orbit coupling or phonons, as the bare bands' conductivity masses, averaged over each edge's carriers at 300 K", "program": "The DFT code and BoltzTraP2 26.3.1", "known_error": "We have no test on magnets or on f bands, whose masses depend strongly on the functional and the U."}, "notes": ["A carrier's mass is the harmonic mean over directions.", "The distance to the next band is the least at one k-point, among the states within 0.1 eV of the edge.", "A density-of-states mass is that of one band with both spins which would hold as many carriers.", "The moments are held in their order, which a real crystal may have lost at 300 K. Another order, even of nearly the same energy, can halve or double a heavy mass.", "These masses can depend strongly on the U, and with the same U two codes differed by a quarter in one of our tests. Real carriers in such a crystal may hop as small polarons, which are left out.", "In reality an actinide's 5f bands are much changed by spin–orbit coupling and by correlation, which are left out, so the figures for any edge that is made of them are only a rough guide.", "The remaining notes are on the crystal's structure and ground state.", "The crystal's structure is within 0.1 Å of space group C2/m.", "A partly filled 5f shell has several states in r²SCAN, and a calculation can end in one that is up to 0.1 eV per atom above the lowest, with another gap and another ranking of the magnetic orders.", "The ground state's moments on uranium and neptunium are the spins alone, without the orbital moments that spin–orbit coupling brings. The real moments on uranium and neptunium, and their order, may be quite different, or they may vanish.", "An order of f orbitals can distort a crystal far more here than it really does.", "r²SCAN puts the filled 5f levels of neptunium too high and the empty ones too low, so the real gap may be much wider than r²SCAN's, as it was by 1.5 to 2 eV in our tests of three dioxides.", "With spin–orbit coupling a gap in r²SCAN+U is usually too narrow, so it needn't be nearer the real one than the gap without.", "r²SCAN+U can choose the wrong magnetic order, or give one to a crystal that really has none."], "caution": "Some of these results are doubtful; see the notes after them.", "values": {"electron_mass_mₑ": 1.8, "electron_masses_by_direction_mₑ": {"at 3° from [1−10]": 1.6, "at 8° from [110]": 1.7, "at 9° from the normal to the ab plane": 2.1}, "electron_density_of_states_mass_mₑ": 1.3, "effective_density_of_conduction_states_at_300_K_per_cm3": 3.8e+19, "conduction_bottom_at": "Γ", "distance_to_the_next_conduction_band_of_its_spin_eV": 0.01, "distance_to_the_conduction_bottom_of_the_other_spin_eV": 0.5, "hole_mass_mₑ": 2.6, "hole_masses_by_direction_mₑ": {"at 12° from [1−10]": 1.8, "at 5° from [110]": 2.2, "at 12° from the normal to the ab plane": 7.9}, "hole_density_of_states_mass_mₑ": 1.6, "effective_density_of_valence_states_at_300_K_per_cm3": 5.3e+19, "valence_top_at": "Γ", "distance_to_the_next_valence_band_of_its_spin_eV": 0.48, "distance_to_the_valence_top_of_the_other_spin_eV": 2.8}, "structure": {"cell": {"a": 6.216, "b": 6.222, "c": 6.242, "alpha": 60.24, "beta": 60.25, "gamma": 60.61}, "sites": [["Ba", "2i", 0.259, 0.24, 0.2533], ["U", "1a", 0, 0, 0], ["Np", "1h", 0.5, 0.5, 0.5], ["O", "2i", 0.1681, 0.3349, 0.7417], ["O", "2i", 0.29, 0.8013, 0.6984], ["O", "2i", 0.3021, 0.7922, 0.1989]], "relaxed_in": "r²SCAN+U (U = 1 eV on uranium)", "starting_structure": "a calculated one from the Alexandria database"}, "ground_state": {"method": "r²SCAN+U", "program": "dft", "energy_above_hull_meV_per_atom": 0, "magnetic_order": "ferromagnetic", "kind_of_order_is_decided_in_this_method": false}, "notes_on_the_results": {"notes": ["The gap of these bands, 0.76 eV, is well under HSE06's, 2.00, so their edges may be other states than the real ones, or have other shapes.", "The remaining notes are on the crystal's structure and ground state.", "The crystal's relaxation moved far from the starting structure.", "The crystal's relaxation began in space group I4/m with 10 atoms in the primitive cell, and didn't keep that symmetry.", "The magnetic order is undecided, since the lowest states are too close to rank with confidence.", "The gap depends on the order: in r²SCAN+U and on the same k-points, another state, with opposed spins and no net moment, has a gap that is 0.28 eV wider."]}, "run_times": {"this_property": ["r²SCAN+U single point with band energies, 5 runs (10 atoms, 210 k-points, spin-polarised): from 2.1 min (bands at 172 k-points) to 2.5 min (bands at 142 k-points) on 16 vCPUs (Intel Xeon), summing to 11 min.", "BoltzTraP2, band interpolation and Boltzmann transport (10 atoms, 6 bands, 576 irreducible k-points): 14 s on 4 vCPUs (AMD EPYC).", "Together these used 3.1 vCPU-hours."]}}